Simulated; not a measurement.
{"material": "amorphous Ge₁₈Te₈₂", "family": "infrared chalcogenide glasses", "design": {"base": "Te", "second": "Ge", "second_percent": 18, "third": null, "third_percent": 0, "fourth": null, "fourth_percent": 0}, "nominal_atomic_percent": {"Ge": 18.0, "Te": 82.0}, "method": "One cell of this glass, which learned potentials quenched from the melt and DFT then relaxed. One cell's values scatter about the glass's. The melts were cooled under a load, which was chosen to bring six trial glasses near their measured densities. So fast a quench leaves more disorder than a real glass has, and the composition may really crystallise or unmix. VASP then calculated the cells in r²SCAN+rVV10 at one k-point, without spin. A cell counts as relaxed if no force is over 0.15 eV/Å. A learned potential proposes how the ions follow a strain or a field, and directions in which it slides are pinned. That can leave one cell's modulus a fifth too high. The moduli are Voigt's averages, an upper bound. Neighbours are counted within 0.4 Å of the sum of their covalent radii but not across four-membered rings, and their means are over the atoms. The mean bond length averages each kind of bond's median. The formation energy is from the elements' crystals and molecules, whose runs had their own cutoff and k-meshes, with no correction. The electrons' responses are plain r²SCAN's. The spectrum is of independent electrons on a finer mesh, with the empty bands raised by HSE06's shift. Tauc's line is fitted where α is 100,000 to 400,000 per cm. The index is at 1550 nm, from that spectrum alone. The index leaves out the defects' absorption, below the Tauc gap or under 0.25 eV in r²SCAN. A nearly gapless cell's index can be a fifth from the others'.", "check_against_measurements": {"summary": "Against measurements on chalcogenide films and glasses, this method's mean error, and its root-mean-square error in a change, were: density 3% low and 4% (32 cases, and 1 with no value); Young's modulus 14% low and 20% (32 cases); index 7% high and 11% (18 cases); dielectric constant κ 4% high and 24% (8 cases, and 2 with no value); Tauc gap 22% low and 29% (27 cases). Over amorphous materials of all sorts, they were 1% high and 2% for 50 bond lengths, and 1% high and 13% for 53 coordination numbers. Between like materials the Tauc gap did no better than predicting no change. There were too few cases to judge dielectric constant κ. No formation energy or thermal conductivity was compared.", "properties": {"density": {"bar": "met", "least_change_taken_as_resolved": "10%"}, "Young's modulus": {"bar": "missed, with an error in a change of 20%, against a bar of 13% and 44% for predicting no change", "least_change_taken_as_resolved": "22%"}, "refractive index": {"bar": "missed, with an error in a change of 11%, against a bar of 3.5% and 22% for predicting no change", "least_change_taken_as_resolved": "13%"}, "mean bond length": {"bar": "missed, with an error in a change of 2.7% among films, against a bar of 2% and 22% for predicting no change", "least_change_taken_as_resolved": "4%"}, "mean coordination number": {"bar": "missed, with an error in a change of 13% (15% among films), against a bar of 10% and 69% for predicting no change", "least_change_taken_as_resolved": "17%"}}, "failed": {"Tauc gap, between like materials": "an error in a change of 29%, against a bar of 9% and 24% for predicting no change"}}, "atoms_in_the_cell": {"Ge": 18, "Te": 82}, "density_g_per_cm3": 5.397, "youngs_modulus_gpa": 20.356, "mean_coordination": 2.46, "mean_bond_length_angstrom": 2.711, "formation_energy_ev_per_atom": 0.082, "refractive_index": 4.194, "tauc_gap_ev": 0.676, "bulk_modulus_gpa": 15.96, "shear_modulus_gpa": 7.906, "hse06_gap_between_levels_at_gamma_ev": 0.37, "failures": ["It gave no response to a field. Its gap in r²SCAN is under 0.25 eV, which is too narrow for a finite field."], "structure_from_the_learned_potential": {"cubic_cell_side_angstrom": 15.267, "positions_angstrom": {"Ge": [[5.031, 14.969, 8.09], [4.206, 8.325, 1.273], [10.613, 5.063, 12.719], [2.305, 13.179, 9.734], [4.106, 5.564, 6.343], [13.933, 9.736, 5.003], [1.129, 5.249, 12.388], [10.232, 2.113, 3.472], [8.589, 15.212, 6.716], [11.933, 10.621, 1.03], [8.553, 0.44, 13.859], [0.988, 6.846, 8.69], [10.221, 6.255, 5.382], [9.865, 10.198, 3.893], [11.8, 13.365, 7.964], [1.718, 14.545, 6.202], [0.378, 3.407, 10.979], [6.416, 8.711, 8.471]], "Te": [[10.208, 14.471, 10.846], [5.622, 13.077, 6.356], [9.716, 7.769, 9.463], [6.461, 10.4, 10.436], [12.527, 11.884, 14.11], [9.047, 7.198, 12.792], [8.385, 12.225, 14.784], [6.944, 14.846, 4.74], [6.528, 6.089, 12.684], [13.318, 2.646, 11.712], [11.517, 4.437, 3.588], [1.683, 10.086, 4.268], [13.477, 7.253, 8.136], [4.222, 10.135, 3.176], [7.514, 2.705, 13.057], [12.818, 4.237, 7.788], [4.644, 14.018, 10.448], [15.004, 0.801, 13.985], [13.044, 13.135, 5.685], [11.499, 0.586, 1.735], [10.355, 7.838, 2.824], [10.109, 4.982, 7.762], [14.527, 13.965, 12.269], [9.501, 3.259, 11.236], [8.628, 8.903, 7.022], [1.51, 5.401, 2.985], [1.948, 10.946, 10.952], [2.838, 1.103, 7.647], [5.734, 7.321, 5.353], [12.082, 8.564, 11.822], [10.359, 12.191, 2.354], [13.582, 7.093, 5.342], [4.424, 2.254, 14.951], [11.526, 10.44, 5.924], [9.206, 12.915, 7.825], [2.564, 14.359, 3.766], [9.197, 10.337, 10.657], [1.867, 11.21, 15.134], [5.968, 11.759, 0.798], [4.061, 14.852, 14.335], [2.009, 8.425, 15.201], [4.308, 9.114, 7.102], [7.391, 3.57, 6.209], [0.693, 4.151, 8.499], [11.309, 4.238, 15.113], [0.618, 12.409, 3.123], [14.05, 9.753, 2.247], [14.47, 10.085, 8.379], [0.418, 4.642, 14.863], [0.876, 7.576, 11.318], [12.054, 0.439, 9.106], [2.058, 12.242, 7.342], [8.091, 15.159, 1.111], [7.445, 10.375, 4.683], [4.004, 5.301, 8.979], [1.687, 6.329, 5.633], [10.648, 1.337, 6.007], [7.417, 13.68, 12.606], [0.535, 15.107, 10.051], [4.605, 2.294, 2.469], [6.949, 5.858, 0.292], [1.91, 2.642, 3.263], [3.677, 11.464, 13.064], [12.805, 5.784, 11.521], [4.46, 5.746, 1.616], [2.447, 1.894, 11.413], [7.882, 5.42, 4.146], [6.637, 6.213, 9.382], [1.607, 14.627, 0.278], [13.631, 2.758, 4.694], [12.664, 11.618, 9.785], [13.356, 6.042, 0.097], [6.552, 8.942, 0.37], [10.492, 8.628, 0.18], [14.564, 0.26, 6.344], [4.784, 3.162, 5.529], [14.076, 1.603, 2.148], [8.003, 2.521, 2.147], [11.096, 0.089, 13.366], [14.129, 9.769, 13.3], [3.603, 4.467, 12.313], [7.116, 1.227, 8.523]]}}, "structure_relaxed_by_dft": {"cubic_cell_side_angstrom": 15.356, "positions_angstrom": {"Ge": [[5.045, 15.051, 7.983], [4.304, 8.616, 1.352], [10.625, 5.14, 12.746], [2.359, 13.181, 9.735], [4.104, 5.731, 6.422], [13.936, 9.626, 5.277], [1.257, 4.978, 12.545], [10.317, 2.089, 3.373], [8.601, 15.313, 6.633], [12.164, 10.527, 1.124], [8.655, 0.456, 13.876], [0.791, 6.918, 8.902], [10.441, 6.056, 5.129], [9.815, 10.314, 3.98], [11.803, 13.392, 7.987], [1.724, 14.453, 6.074], [0.341, 3.35, 10.972], [6.48, 8.825, 8.682]], "Te": [[10.218, 14.52, 10.826], [5.73, 13.085, 6.33], [9.828, 8.021, 9.548], [6.605, 10.331, 10.79], [12.91, 11.931, 14.427], [8.971, 7.207, 13.041], [8.471, 12.292, 14.7], [6.896, 14.953, 4.691], [6.435, 6.143, 12.656], [13.303, 2.781, 11.633], [11.754, 4.358, 3.432], [1.76, 10.059, 4.225], [13.374, 7.153, 8.407], [4.275, 10.475, 3.242], [7.649, 2.765, 13.133], [12.862, 4.179, 7.797], [4.686, 14.16, 10.391], [14.983, 0.809, 13.951], [13.088, 13.03, 5.738], [11.549, 0.44, 1.717], [9.937, 7.942, 2.851], [10.218, 4.943, 7.615], [14.684, 13.912, 12.394], [9.54, 3.343, 11.211], [8.622, 8.982, 7.154], [1.482, 5.85, 3.181], [2.224, 10.977, 11.05], [2.785, 1.002, 7.447], [5.64, 7.557, 5.424], [12.054, 8.732, 12.53], [10.479, 12.123, 2.29], [13.489, 6.984, 5.544], [4.405, 2.83, 14.984], [11.485, 10.413, 6.058], [9.173, 13.016, 7.807], [2.526, 14.158, 3.65], [9.383, 10.559, 10.624], [2.045, 11.61, 15.196], [6.05, 11.907, 0.62], [3.986, 0.188, 14.369], [2.072, 8.846, 0.045], [4.354, 9.239, 7.27], [7.493, 3.64, 6.325], [0.763, 4.228, 8.562], [11.445, 4.185, 15.073], [0.482, 12.258, 3.001], [14.152, 9.586, 2.472], [14.415, 9.986, 8.539], [0.573, 4.357, 15.016], [1.026, 7.373, 11.585], [12.158, 0.38, 9.096], [1.981, 12.2, 7.359], [8.147, 15.246, 1.052], [7.378, 10.556, 4.66], [4.105, 5.358, 9.063], [1.595, 6.5, 5.887], [10.724, 1.255, 5.88], [7.49, 13.8, 12.566], [0.393, 15.003, 10.038], [4.468, 2.586, 2.695], [6.836, 5.985, 0.223], [1.807, 3.097, 3.331], [3.924, 11.736, 13.146], [12.868, 5.978, 11.677], [4.45, 6.003, 1.682], [2.275, 1.584, 11.278], [7.928, 5.402, 4.156], [6.724, 6.263, 9.484], [1.602, 15.258, 0.38], [13.742, 2.534, 4.766], [12.636, 11.654, 9.862], [13.613, 5.838, 0.092], [6.632, 9.063, 0.274], [11.029, 8.341, 0.205], [14.652, 0.083, 6.313], [4.812, 3.287, 5.572], [14.069, 1.563, 2.152], [8.042, 2.503, 2.158], [11.179, 0.053, 13.33], [14.457, 9.844, 13.412], [3.737, 4.046, 12.244], [7.138, 1.22, 8.497]]}}, "run_times": ["melt and quench on a learned NEP in LAMMPS, and an anneal on PET-MAD-S 1.6, 6 runs (100 atoms): 797 to 1,268 s each on 4 vCPUs (AMD EPYC).", "r²SCAN+rVV10 relaxation in VASP, 6 runs (100 atoms): 1,145 to 1,983 s each on 16 vCPUs (AMD EPYC, Intel Xeon).", "a step, with no result, 4 runs: 60 to 135 s each on 16 vCPUs (AMD EPYC, Intel Xeon).", "r²SCAN+rVV10 elastic constants in VASP, 6 runs (100 atoms): 953 to 1,528 s each on 16 vCPUs (AMD EPYC, Intel Xeon).", "HSE06 levels in VASP, 4 runs (100 atoms): 175 to 320 s each on 16 vCPUs (AMD EPYC, Intel Xeon).", "r²SCAN optical spectrum in VASP, 4 runs (100 atoms): 408 to 884 s each on 16 vCPUs (AMD EPYC, Intel Xeon)."]}